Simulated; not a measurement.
{"formula": "SnNb2O6", "space_group": "C2/c", "property": "point defect", "of": {"defect": "Nb on Sn's site"}, "method": {"name": "r²SCAN supercell at one k-point, searched from several starting structures in PBEsol, relaxed in VASP, given its energies by single points in our DFT code, corrected for its size, and set against HSE06's band edges", "program": "VASP 6.6.1 for the supercells' structures, with our DFT code for their energies, our DFT code for the band edges and the permittivity, and pydefect 0.10.1 for the correction", "known_error": "This sort of defect wasn't checked systematically, but donors' levels deeper than 0.1 eV were 0.4 eV from measured ones on average, and anion vacancies' 0.6 eV; formation energies were 0.5 eV off for Schottky and Frenkel pairs, nearly all in halides, and a like calculation of neutral oxygen vacancies was 0.8 eV off. All those tests but the oxygen vacancies' had VASP's energies for the supercells, and not our DFT code's. The cells weren't relaxed again in our DFT code, which would usually change the energies only slightly. A capture's relaxation and emission peak are more sensitive to that."}, "notes": ["Charges from +3 to +1 were calculated, in a supercell of 72 atoms whose images lie 10.4 Å apart. There, at one mean-value k-point, away from Γ, VASP relaxed eight defect structures with PBEsol, and then, with r²SCAN, the best at each charge that the defect held. A relaxation stops, often at its first step in the second functional, once it is predicted to gain under 4 meV more in the first or 8 meV in the second, and that gain is counted. One that runs out of steps may have up to 50 meV left. The size correction (after Kumagai and Oba) uses a static permittivity of 20 to over 200 by axis.", "Where Nb has a partly filled d or f shell, its levels are less sure, since r²SCAN misplaces such a shell.", "The remaining notes are on the crystal's structure and ground state.", "The gap in r²SCAN is typically 20 to 30% too narrow, by our tests."], "caution": "Some of these results are doubtful; see the notes after them.", "structure": {"cell": {"a": 17.168, "b": 4.892, "c": 5.586, "beta": 91.4}, "sites": [["Sn", "4e", 0, 0.2273, 0.25], ["Nb", "8f", 0.1699, 0.2407, 0.6749], ["O", "8f", 0.0729, 0.0804, 0.5931], ["O", "8f", 0.1435, 0.4605, 0.9267], ["O", "8f", 0.2192, 0.0607, 0.3508]], "relaxed_in": "r²SCAN", "starting_structure": "a measured one from the Crystallography Open Database"}, "values": {"host_band_gap_eV": 2.5, "stable_charges": [3, 2, 1, 0], "further_charges_may_be_stable": true, "transition_levels": [{"charges": "+3/+2", "above_valence_band_eV": 1.35, "below_conduction_band_eV": 1.16}, {"charges": "+2/+1", "above_valence_band_eV": 1.77, "below_conduction_band_eV": 0.74}, {"charges": "+1/0", "above_valence_band_eV": null, "below_conduction_band_eV": null}], "formation_energy_with_fermi_level_at_valence_band_top_eV": {"+3": -2.18, "+2": -0.83, "+1": 0.93, "0": null}, "formation_energy_with_fermi_level_in_mid_gap_eV": 1.57, "growth_for_these_energies": {"favours_the_defect": "most", "chemical_potentials_from_elements_at_0_K_eV": {"Nb": -2.46, "Sn": 0.0}, "in_equilibrium_with": ["elemental Sn", "solid Nb₂O₅ from the Materials Project"]}, "opposite_growth": {"chemical_potentials_from_elements_at_0_K_eV": {"Nb": -3.23, "Sn": 0.0}, "in_equilibrium_with": ["solid SnO₂ from the Materials Project"], "adds_to_formation_energy_eV": 0.77}, "unpaired_electrons": {"+3": 0, "+2": 1, "+1": 2}, "capture_of_a_carrier": {"charge_before": 2, "captures": "hole", "zero_phonon_line_eV": 1.35, "relaxation_energy_eV": 0.66, "mean_phonon_energy_meV": 85, "huang_rhys_factor": null, "classical_barrier_to_nonradiative_capture_eV": 0.18, "emission_peak_if_radiative_eV": 0.69, "emission_width_at_300_K_eV": 0.58}}, "ground_state": {"method": "r²SCAN", "program": "our DFT code", "energy_above_hull_meV_per_atom": 0, "magnetic_order": "none"}, "notes_on_the_results": {"notes": ["Aligned by the mean electrostatic potential, HSE06's valence-band top lies 0.28 eV below r²SCAN's, and its conduction-band bottom 0.34 eV above r²SCAN's, whose gap is 1.89 eV with the supercell's settings. These values leave out spin–orbit coupling, which hardly changes the ground state's gap. Unless it is said below, a deep level stays put while those edges move, so its depth changes by that edge's shift.", "The formation energies and levels are from single points in our DFT code with r²SCAN, at the same k-point, on the structures that VASP relaxed: the perfect cell's and the defect's at charges of +3, +2 and +1. The elements' energies are our DFT code's too, as the chemical potentials are. The structures, the spins, the orbitals that decide which states count, the band masses and the relaxation that follows a capture are VASP's. So are r²SCAN's own gap and band edges above, and the energy by which the perfect crystal traps a carrier, which therefore compares only roughly with the energies here.", "The level (+1/0) isn't given: a further electron may well be held like the one before it, but this method can't show how deeply. It isn't known whether the defect can turn negative.", "At a charge of +3, it has 4 O at 1.82 to 2.07 Å, where Sn had 4 O at 2.16 to 2.37 Å, and lies 0.4 Å off the site. At a charge of +2, with one unpaired electron and 81% of the atoms' spin on one Nb, it has 4 O at 1.87 to 2.29 Å, where Sn had 4 O at 2.16 to 2.37 Å, and lies 0.4 Å off the site. At a charge of +1, with two unpaired electrons and 66% of the atoms' spin on one Nb, it has 4 O at 1.92 to 2.12 Å, where Sn had 4 O at 2.16 to 2.37 Å, and lies 0.4 Å off the site.", "At a charge of +2 the defect can capture a hole from the valence-band top, which frees 1.35 eV. The atoms then move, by 4.0 amu^½ Å in mass-weighted distance, and give 0.66 eV to phonons, so the emission peaks at 0.69 eV. Of that relaxation, 0.32 eV is the correction for the cell's size, mostly for the ions' polarisation beyond it. The motion and its forces are only those within the cell. By the forces that set off that motion, the phonons' mean energy is 85 meV, and so the Huang–Rhys factor is 7.8. That makes the band 0.56 eV wide at half its height in the cold, and 0.58 eV at 300 K. The two states' parabolas cross 0.18 eV up, which is the classical barrier to capture without light. Any error in HSE06's gap passes into these energies. Stiff modes rule the phonons' mean energy, and far softer ones the atoms' motion, so that Huang–Rhys factor can't be trusted. The hole is taken from its band's edge, though by this method it first traps itself in this crystal, by perhaps 0.26 eV, which would lower the zero-phonon line by as much. In our tests in GaN, this method's emission peaks were 0.15 to 0.9 eV too low.", "These numbers aren't settled, and are only for information. With the Fermi level at the valence-band top, the formation energy came out at 3.43 eV or less at a charge of 0. A bound isn't a run's energy, but that of the next charge with a weakly bound carrier added.", "O₂ is taken as no richer than at 1000 K and 1 bar, and all else is at 0 K. With the Fermi level less than 0.73 eV above the valence-band top its energy is below zero, so it would form until it had pushed the Fermi level back.", "Each charge's spin was chosen in PBEsol, at a k-point that splits degenerate levels, so a higher one may be the true one. Places off the site weren't searched at a charge of +3, and so small an ion may lie lower at one. Only the nearest neighbours are listed, so longer bonds may be left out. In such a compound of Nb, HSE06's gap may be too wide as well as too narrow, and the levels' depths err with it. The edges' error also passes into the formation energies of charged states, and of those with a shallow or localised carrier."]}, "run_times": {"this_property": ["Our DFT code, r²SCAN single point, 5 runs: from 10 s (18 atoms, 36 k-points) to 1.9 min (72 atoms, 1 k-point, spin-polarised, charged cell) on 4 vCPUs (Intel Xeon), summing to 4.4 min.", "Our DFT code, HSE06 single point with band energies (18 atoms, 36 k-points, bands at 3 k-points): 58 s on 16 vCPUs (AMD EPYC).", "Our DFT code, r²SCAN single point with band energies (18 atoms, 100 k-points, bands at 4 k-points): 18 s on 4 vCPUs (AMD EPYC 9R45).", "Our DFT code, r²SCAN DFPT Γ-point phonons, permittivity and Born charges with their ground state (18 atoms, 72 k-points, 72-point k-mesh for the density and further k-points of its own for the field's response): 53 s on 16 vCPUs (Intel Xeon).", "Our DFT code, r²SCAN DFPT Γ-point phonons with their ground state (18 atoms, 270 k-points): 3.0 min on 16 vCPUs (Intel Xeon).", "pydefect, finite-size charge corrections, 15 runs: 2 to 4 s each on 4 vCPUs, summing to 37 s.", "Its runs, timed or not, include those on the perfect crystal, and any on an element, but not those behind its hull of competing phases."]}}